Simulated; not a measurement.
{"material": "amorphous Y₀.₈Ta₀.₂O₁.₇ on 4H-SiC", "family": "amorphous insulators on GaN and silicon carbide", "design": {"channel": "4H-SiC", "host": "Y", "guest": "Ta", "share": 0.2, "nitrogen": 0}, "what": "one periodic stack of partly crystallised Y₀.₈Ta₀.₂O₁.₇ and 4H-SiC(0001), with two interfaces", "formula": "Ta7Y27C120H24O70Si120", "method": "Quenched from the melt with the learned potential PET-MAD, and partly relaxed in r²SCAN with the channel's inner planes held. The barriers use this stack's line-up, HSE06 edges for the channel, and dielectric-dependent PBE0 edges for the vibrating glass. The channel is two mirrored halves, whose backs are capped with hydrogen and face each other across a gap.", "check_against_measurements": {"summary": "Barriers for holes were compared with 18 photoemission values from three groups, mostly of simple oxides on GaN. A change of insulator within one group's values was 0.63 eV off, against 1.03 eV for predicting no change, but among the metal oxides alone it was hardly better than predicting no change. Barriers for electrons failed the same check (1.6 eV off, no better than no change), and oxynitrides, the interface's own dipole and the other properties are unchecked.", "properties": {"barrier for holes": {"bar": "missed, with an error in a change of 0.63 eV, where 0.5 was allowed and predicting no change gives 1.03", "least_change_taken_as_resolved": "0.65 eV"}}, "failed": {"barrier for electrons": "an error in a change of 1.63 eV, against a bar of 0.50 and 1.60 for predicting no change"}}, "known_limit": "Against 12 measured cases on GaN and SiC, ten of this method's conduction edges were within about 0.8 eV, as often high as low. MgO's was about 3 eV too low, and that of an oxide of Al and Ti 1.5 eV too high. So a change in the barrier for electrons between insulators was no better than predicting none.", "caveats": ["By our own rule, a cell is partly crystallised if its cations' strongest Bragg peak is over half a perfect crystal's. Glassy ones have 0.15 to 0.4 of it, and some lie between.", "The hybrid's gaps of these glasses can miss those of real films by about 2 eV either way. Silica's is 9.9 eV against a measured 8.9 (Afanas'ev and Stesmans, 2000), and MgO's barriers on GaN are 2.3 eV for holes and 0.1 for electrons, against a measured 1.2 and 2.8 (Supardan and colleagues, 2019)."], "quench_ps": 13.8, "partly_crystallised": true, "strongest_bragg_peak_of_the_cations": 0.548, "barriers_ev": {"electrons": 0.304, "holes": 2.397}, "r2scan_gap_at_one_k_point_ev": 2.501, "largest_force_left_ev_angstrom": 0.118, "structure_from_learned_potential": {"lattice_angstrom": [[9.228, 5.328, 0.0], [-9.228, 5.328, 0.0], [0.0, 0.0, 44.798]], "sites_fractional": [["Si", 0.0032, 0.5081, 0.6128], ["Si", 0.1687, 0.8411, 0.6124], ["Si", 0.0087, 0.0129, 0.6115], ["Si", 0.1698, 0.3387, 0.6117], ["Si", 0.3383, 0.6699, 0.6126], ["Si", 0.3376, 0.1762, 0.611], ["Si", 0.504, 0.5048, 0.6107], ["Si", 0.6723, 0.8384, 0.6115], ["Si", 0.5034, 0.0064, 0.6119], ["Si", 0.6732, 0.3449, 0.6128], ["Si", 0.8383, 0.6743, 0.6111], ["Si", 0.8338, 0.1694, 0.6112], ["C", 0.1711, 0.6729, 0.5988], ["C", 0.337, 0.0063, 0.5986], ["C", 0.1717, 0.1749, 0.5966], ["C", 0.3357, 0.504, 0.5975], ["C", 0.5042, 0.8386, 0.5984], ["C", 0.5059, 0.3389, 0.5975], ["C", 0.671, 0.6728, 0.5975], ["C", 0.8372, 0.0049, 0.5977], ["C", 0.6688, 0.1738, 0.5984], ["C", 0.8383, 0.5074, 0.5976], ["C", 0.0035, 0.8418, 0.5978], ["C", 0.0014, 0.3385, 0.5987], ["Si", 0.1672, 0.6675, 0.5562], ["Si", 0.3339, 0.0009, 0.5558], ["Si", 0.1674, 0.1681, 0.5551], ["Si", 0.3333, 0.5004, 0.5555], ["Si", 0.5005, 0.834, 0.5558], ["Si", 0.5011, 0.3341, 0.5555], ["Si", 0.6675, 0.6679, 0.5554], ["Si", 0.8339, 0.0005, 0.5555], ["Si", 0.6667, 0.1681, 0.5558], ["Si", 0.8341, 0.501, 0.5556], ["Si", 0.0005, 0.8347, 0.5556], ["Si", 0.0002, 0.3344, 0.5559], ["C", 0.1667, 0.5, 0.5416], ["C", 0.3333, 0.8333, 0.5416], ["C", 0.1667, 1.0, 0.5416], ["C", 0.3333, 0.3333, 0.5416], ["C", 0.5, 0.6667, 0.5416], ["C", 0.5, 0.1667, 0.5416], ["C", 0.6667, 0.5, 0.5416], ["C", 0.8333, 0.8333, 0.5416], ["C", 0.6667, 1.0, 0.5416], ["C", 0.8333, 0.3333, 0.5416], ["C", 0.0, 0.6667, 0.5416], ["C", 0.0, 0.1667, 0.5416], ["Si", 0.1667, 0.5, 0.4993], ["Si", 0.3333, 0.8333, 0.4993], ["Si", 0.1667, 1.0, 0.4993], ["Si", 0.3333, 0.3333, 0.4993], ["Si", 0.5, 0.6667, 0.4993], ["Si", 0.5, 0.1667, 0.4993], ["Si", 0.6667, 0.5, 0.4993], ["Si", 0.8333, 0.8333, 0.4993], ["Si", 0.6667, 1.0, 0.4993], ["Si", 0.8333, 0.3333, 0.4993], ["Si", 0.0, 0.6667, 0.4993], ["Si", 0.0, 0.1667, 0.4993], ["C", 0.1667, 0.6667, 0.4852], ["C", 0.3333, 0.0, 0.4852], ["C", 0.1667, 0.1667, 0.4852], ["C", 0.3333, 0.5, 0.4852], ["C", 0.5, 0.8333, 0.4852], ["C", 0.5, 0.3333, 0.4852], ["C", 0.6667, 0.6667, 0.4852], ["C", 0.8333, 0.0, 0.4852], ["C", 0.6667, 0.1667, 0.4852], ["C", 0.8333, 0.5, 0.4852], ["C", 0.0, 0.8333, 0.4852], ["C", 0.0, 0.3333, 0.4852], ["Si", 0.1667, 0.6667, 0.4431], ["Si", 0.3333, 0.0, 0.4431], ["Si", 0.1667, 0.1667, 0.4431], ["Si", 0.3333, 0.5, 0.4431], ["Si", 0.5, 0.8333, 0.4431], ["Si", 0.5, 0.3333, 0.4431], ["Si", 0.6667, 0.6667, 0.4431], ["Si", 0.8333, 0.0, 0.4431], ["Si", 0.6667, 0.1667, 0.4431], ["Si", 0.8333, 0.5, 0.4431], ["Si", 0.0, 0.8333, 0.4431], ["Si", 0.0, 0.3333, 0.4431], ["C", 1.0, 0.5, 0.4292], ["C", 0.1667, 0.8333, 0.4292], ["C", 0.0, 0.0, 0.4292], ["C", 0.1667, 0.3333, 0.4292], ["C", 0.3333, 0.6667, 0.4292], ["C", 0.3333, 0.1667, 0.4292], ["C", 0.5, 0.5, 0.4292], ["C", 0.6667, 0.8333, 0.4292], ["C", 0.5, 1.0, 0.4292], ["C", 0.6667, 0.3333, 0.4292], ["C", 0.8333, 0.6667, 0.4292], ["C", 0.8333, 0.1667, 0.4292], ["Si", 1.0, 0.5, 0.3869], ["Si", 0.1667, 0.8333, 0.3869], ["Si", 0.0, 0.0, 0.3869], ["Si", 0.1667, 0.3333, 0.3869], ["Si", 0.3333, 0.6667, 0.3869], ["Si", 0.3333, 0.1667, 0.3869], ["Si", 0.5, 0.5, 0.3869], ["Si", 0.6667, 0.8333, 0.3869], ["Si", 0.5, 1.0, 0.3869], ["Si", 0.6667, 0.3333, 0.3869], ["Si", 0.8333, 0.6667, 0.3869], ["Si", 0.8333, 0.1667, 0.3869], ["C", 0.1667, 0.6667, 0.3728], ["C", 0.3333, 0.0, 0.3728], ["C", 0.1667, 0.1667, 0.3728], ["C", 0.3333, 0.5, 0.3728], ["C", 0.5, 0.8333, 0.3728], ["C", 0.5, 0.3333, 0.3728], ["C", 0.6667, 0.6667, 0.3728], ["C", 0.8333, 0.0, 0.3728], ["C", 0.6667, 0.1667, 0.3728], ["C", 0.8333, 0.5, 0.3728], ["C", 0.0, 0.8333, 0.3728], ["C", 0.0, 0.3333, 0.3728], ["H", 0.1667, 0.6667, 0.3489], ["H", 0.3333, 0.0, 0.3489], ["H", 0.1667, 0.1667, 0.3489], ["H", 0.3333, 0.5, 0.3489], ["H", 0.5, 0.8333, 0.3489], ["H", 0.5, 0.3333, 0.3489], ["H", 0.6667, 0.6667, 0.3489], ["H", 0.8333, 0.0, 0.3489], ["H", 0.6667, 0.1667, 0.3489], ["H", 0.8333, 0.5, 0.3489], ["H", 0.0, 0.8333, 0.3489], ["H", 0.0, 0.3333, 0.3489], ["Si", 0.9913, 0.4945, 0.9996], ["Si", 0.1666, 0.8307, 0.9989], ["Si", 0.9973, 0.9998, 0.999], ["Si", 0.1635, 0.3341, 0.0001], ["Si", 0.3359, 0.6658, 0.0006], ["Si", 0.3306, 0.163, 0.9984], ["Si", 0.4983, 0.4942, 0.9991], ["Si", 0.6661, 0.8329, 0.0], ["Si", 0.4974, 0.9993, 0.9997], ["Si", 0.6611, 0.3262, 1.0], ["Si", 0.8302, 0.664, 0.0002], ["Si", 0.8302, 0.1635, 0.0007], ["C", 0.1644, 0.6632, 0.0129], ["C", 0.3303, 0.9976, 0.0135], ["C", 0.1649, 0.1651, 0.0129], ["C", 0.3338, 0.4986, 0.0141], ["C", 0.5005, 0.8343, 0.0138], ["C", 0.4955, 0.3281, 0.0137], ["C", 0.664, 0.6648, 0.0135], ["C", 0.8323, 0.9976, 0.0142], ["C", 0.6639, 0.1627, 0.0143], ["C", 0.8278, 0.4969, 0.0142], ["C", 0.9996, 0.8325, 0.0127], ["C", 0.9957, 0.3313, 0.0142], ["Si", 0.1662, 0.6661, 0.0557], ["Si", 0.3327, 0.9998, 0.0559], ["Si", 0.1666, 0.1663, 0.0556], ["Si", 0.3336, 0.4997, 0.0561], ["Si", 0.5004, 0.8339, 0.0562], ["Si", 0.4988, 0.3322, 0.0559], ["Si", 0.666, 0.6662, 0.056], ["Si", 0.8334, 0.9995, 0.0563], ["Si", 0.6661, 0.166, 0.0563], ["Si", 0.8323, 0.4994, 0.0561], ["Si", 0.0003, 0.8335, 0.0557], ["Si", 0.9991, 0.3331, 0.0562], ["C", 0.1667, 0.5, 0.0701], ["C", 0.3333, 0.8333, 0.0701], ["C", 0.1667, 1.0, 0.0701], ["C", 0.3333, 0.3333, 0.0701], ["C", 0.5, 0.6667, 0.0701], ["C", 0.5, 0.1667, 0.0701], ["C", 0.6667, 0.5, 0.0701], ["C", 0.8333, 0.8333, 0.0701], ["C", 0.6667, 1.0, 0.0701], ["C", 0.8333, 0.3333, 0.0701], ["C", 0.0, 0.6667, 0.0701], ["C", 0.0, 0.1667, 0.0701], ["Si", 0.1667, 0.5, 0.1124], ["Si", 0.3333, 0.8333, 0.1124], ["Si", 0.1667, 1.0, 0.1124], ["Si", 0.3333, 0.3333, 0.1124], ["Si", 0.5, 0.6667, 0.1124], ["Si", 0.5, 0.1667, 0.1124], ["Si", 0.6667, 0.5, 0.1124], ["Si", 0.8333, 0.8333, 0.1124], ["Si", 0.6667, 1.0, 0.1124], ["Si", 0.8333, 0.3333, 0.1124], ["Si", 0.0, 0.6667, 0.1124], ["Si", 0.0, 0.1667, 0.1124], ["C", 0.1667, 0.6667, 0.1265], ["C", 0.3333, 0.0, 0.1265], ["C", 0.1667, 0.1667, 0.1265], ["C", 0.3333, 0.5, 0.1265], ["C", 0.5, 0.8333, 0.1265], ["C", 0.5, 0.3333, 0.1265], ["C", 0.6667, 0.6667, 0.1265], ["C", 0.8333, 0.0, 0.1265], ["C", 0.6667, 0.1667, 0.1265], ["C", 0.8333, 0.5, 0.1265], ["C", 0.0, 0.8333, 0.1265], ["C", 0.0, 0.3333, 0.1265], ["Si", 0.1667, 0.6667, 0.1686], ["Si", 0.3333, 0.0, 0.1686], ["Si", 0.1667, 0.1667, 0.1686], ["Si", 0.3333, 0.5, 0.1686], ["Si", 0.5, 0.8333, 0.1686], ["Si", 0.5, 0.3333, 0.1686], ["Si", 0.6667, 0.6667, 0.1686], ["Si", 0.8333, 0.0, 0.1686], ["Si", 0.6667, 0.1667, 0.1686], ["Si", 0.8333, 0.5, 0.1686], ["Si", 0.0, 0.8333, 0.1686], ["Si", 0.0, 0.3333, 0.1686], ["C", 1.0, 0.5, 0.1825], ["C", 0.1667, 0.8333, 0.1825], ["C", 0.0, 0.0, 0.1825], ["C", 0.1667, 0.3333, 0.1825], ["C", 0.3333, 0.6667, 0.1825], ["C", 0.3333, 0.1667, 0.1825], ["C", 0.5, 0.5, 0.1825], ["C", 0.6667, 0.8333, 0.1825], ["C", 0.5, 1.0, 0.1825], ["C", 0.6667, 0.3333, 0.1825], ["C", 0.8333, 0.6667, 0.1825], ["C", 0.8333, 0.1667, 0.1825], ["Si", 1.0, 0.5, 0.2248], ["Si", 0.1667, 0.8333, 0.2248], ["Si", 0.0, 0.0, 0.2248], ["Si", 0.1667, 0.3333, 0.2248], ["Si", 0.3333, 0.6667, 0.2248], ["Si", 0.3333, 0.1667, 0.2248], ["Si", 0.5, 0.5, 0.2248], ["Si", 0.6667, 0.8333, 0.2248], ["Si", 0.5, 1.0, 0.2248], ["Si", 0.6667, 0.3333, 0.2248], ["Si", 0.8333, 0.6667, 0.2248], ["Si", 0.8333, 0.1667, 0.2248], ["C", 0.1667, 0.6667, 0.2389], ["C", 0.3333, 0.0, 0.2389], ["C", 0.1667, 0.1667, 0.2389], ["C", 0.3333, 0.5, 0.2389], ["C", 0.5, 0.8333, 0.2389], ["C", 0.5, 0.3333, 0.2389], ["C", 0.6667, 0.6667, 0.2389], ["C", 0.8333, 0.0, 0.2389], ["C", 0.6667, 0.1667, 0.2389], ["C", 0.8333, 0.5, 0.2389], ["C", 0.0, 0.8333, 0.2389], ["C", 0.0, 0.3333, 0.2389], ["H", 0.1667, 0.6667, 0.2628], ["H", 0.3333, 0.0, 0.2628], ["H", 0.1667, 0.1667, 0.2628], ["H", 0.3333, 0.5, 0.2628], ["H", 0.5, 0.8333, 0.2628], ["H", 0.5, 0.3333, 0.2628], ["H", 0.6667, 0.6667, 0.2628], ["H", 0.8333, 0.0, 0.2628], ["H", 0.6667, 0.1667, 0.2628], ["H", 0.8333, 0.5, 0.2628], ["H", 0.0, 0.8333, 0.2628], ["H", 0.0, 0.3333, 0.2628], ["O", 0.9861, 0.9982, 0.9617], ["O", 0.324, 0.8376, 0.9111], ["Y", 0.9654, 0.1445, 0.8642], ["O", 0.7596, 0.1135, 0.7034], ["O", 0.0002, 0.5119, 0.6498], ["O", 0.505, 0.5301, 0.84], ["Y", 0.2551, 0.0221, 0.7455], ["O", 0.5074, 0.709, 0.8856], ["Y", 0.1632, 0.6106, 0.9353], ["O", 0.0636, 0.2178, 0.7019], ["O", 0.3473, 0.6682, 0.6491], ["O", 0.9762, 0.6174, 0.9084], ["O", 0.2073, 0.2457, 0.8768], ["Y", 0.2186, 0.7267, 0.6803], ["O", 0.4803, 0.6091, 0.7499], ["O", 0.8904, 0.1242, 0.8], ["O", 0.1641, 0.8471, 0.6485], ["O", 0.1862, 0.0093, 0.913], ["O", 0.1763, 0.5311, 0.7063], ["O", 0.3251, 0.149, 0.9609], ["O", 0.3507, 0.6741, 0.9641], ["O", 0.3945, 0.217, 0.7751], ["O", 0.6533, 0.3128, 0.9641], ["Y", 0.0382, 0.5941, 0.7422], ["Ta", 0.4729, 0.1414, 0.8039], ["O", 0.2511, 0.8226, 0.7266], ["O", 0.9867, 0.6768, 0.6965], ["O", 0.4654, 0.1229, 0.8992], ["O", 0.6678, 0.0069, 0.9091], ["O", 0.9007, 0.6812, 0.761], ["Y", 0.7044, 0.7222, 0.8686], ["O", 0.68, 0.5789, 0.701], ["O", 0.0153, 0.3664, 0.8528], ["Y", 0.7539, 0.4791, 0.9341], ["O", 0.0362, 0.0123, 0.8387], ["O", 0.4834, 0.0032, 0.9629], ["O", 0.4449, 1.0, 0.7732], ["O", 0.0262, 0.0369, 0.6477], ["Ta", 0.217, 0.216, 0.6776], ["Y", 0.7316, 0.7156, 0.7443], ["O", 0.8428, 0.6775, 0.6479], ["O", 0.9697, 0.1449, 0.9129], ["O", 0.6796, 0.8485, 0.6493], ["Y", 0.4214, 0.5894, 0.8], ["Y", 0.9041, 0.0989, 0.74], ["Y", 0.9523, 0.7571, 0.8083], ["Y", 0.2657, 0.7893, 0.8099], ["O", 0.6261, 0.51, 0.8978], ["Y", 0.0069, 0.5823, 0.86], ["O", 0.8091, 0.5947, 0.8473], ["O", 0.2834, 0.6415, 0.8406], ["O", 0.259, 0.643, 0.7714], ["Ta", 0.6515, 0.9853, 0.6735], ["O", 0.1594, 0.3399, 0.9645], ["O", 0.8308, 0.6649, 0.9633], ["O", 0.8597, 0.8956, 0.7157], ["O", 0.3317, 0.193, 0.647], ["Y", 0.176, 0.1575, 0.8013], ["O", 0.4184, 0.9936, 0.8367], ["O", 0.167, 0.9332, 0.7903], ["O", 0.5108, 0.5107, 0.6462], ["O", 0.6687, 0.8391, 0.9626], ["O", 0.1239, 0.8047, 0.848], ["Y", 0.4488, 0.8201, 0.7475], ["O", 0.6553, 0.2807, 0.816], ["Y", 0.5896, 0.3935, 0.8537], ["O", 0.1221, 0.145, 0.7549], ["O", 0.9995, 0.3574, 0.7529], ["Y", 0.5002, 0.9056, 0.8748], ["Ta", 0.8021, 0.008, 0.9344], ["O", 0.7233, 0.9491, 0.8487], ["Y", 0.2336, 0.0325, 0.864], ["O", 0.1923, 0.05, 0.6987], ["Ta", 0.7212, 0.9317, 0.8048], ["Y", 0.4986, 0.6439, 0.9334], ["Y", 0.9685, 0.3325, 0.6812], ["Y", 0.9821, 0.8703, 0.6803], ["O", 0.3493, 0.3727, 0.701], ["O", 0.5056, 0.4904, 0.9626], ["O", 0.5175, 0.0096, 0.6495], ["Y", 0.0119, 0.38, 0.8019], ["O", 0.8193, 0.1431, 0.9643], ["O", 0.5123, 0.8296, 0.6983], ["O", 0.0211, 0.5886, 0.8065], ["O", 0.8137, 0.8461, 0.91], ["O", 0.818, 0.153, 0.6478], ["Ta", 0.3626, 0.0125, 0.9321], ["Y", 0.1969, 0.2369, 0.9284], ["O", 0.6915, 0.372, 0.6494], ["O", 0.8387, 0.411, 0.7058], ["Y", 0.4746, 0.5987, 0.6832], ["O", 0.9765, 0.493, 0.9633], ["O", 0.1725, 0.831, 0.9612], ["Y", 0.3026, 0.4848, 0.8677], ["O", 0.5146, 0.8304, 0.8042], ["O", 0.3763, 0.2111, 0.8324], ["O", 0.268, 0.4947, 0.9143], ["Ta", 0.7961, 0.5208, 0.68], ["O", 0.1642, 0.3332, 0.6486], ["Y", 0.2241, 0.4023, 0.7407], ["O", 0.22, 0.3824, 0.7969], ["O", 0.7001, 0.9212, 0.7604], ["O", 0.747, 0.7712, 0.8033], ["Y", 0.9912, 0.8276, 0.932]]}, "structure_after_r2scan": {"lattice_angstrom": [[9.228, 5.328, 0.0], [-9.228, 5.328, 0.0], [0.0, 0.0, 44.798]], "sites_fractional": [["Si", 0.0014, 0.5059, 0.6127], ["Si", 0.1677, 0.8395, 0.6126], ["Si", 0.0075, 0.0106, 0.611], ["Si", 0.1681, 0.3358, 0.6118], ["Si", 0.3373, 0.667, 0.6128], ["Si", 0.337, 0.1735, 0.6116], ["Si", 0.5033, 0.5017, 0.6107], ["Si", 0.6704, 0.8341, 0.6112], ["Si", 0.5057, 0.0025, 0.6131], ["Si", 0.6724, 0.3417, 0.6128], ["Si", 0.8366, 0.6714, 0.6103], ["Si", 0.8331, 0.1651, 0.6115], ["C", 0.1702, 0.6709, 0.5991], ["C", 0.3383, 0.0045, 0.5995], ["C", 0.1716, 0.1729, 0.5967], ["C", 0.3346, 0.5012, 0.5978], ["C", 0.503, 0.8354, 0.5984], ["C", 0.5047, 0.3357, 0.5976], ["C", 0.6694, 0.6694, 0.597], ["C", 0.8359, 0.0017, 0.5975], ["C", 0.6689, 0.1711, 0.5989], ["C", 0.8369, 0.5047, 0.5974], ["C", 0.0027, 0.8397, 0.5976], ["C", 0.0002, 0.336, 0.599], ["Si", 0.1672, 0.6672, 0.5563], ["Si", 0.3346, 0.0007, 0.5563], ["Si", 0.1676, 0.1679, 0.5552], ["Si", 0.3331, 0.4999, 0.5557], ["Si", 0.5002, 0.8335, 0.5559], ["Si", 0.5009, 0.3333, 0.5556], ["Si", 0.6671, 0.6673, 0.5552], ["Si", 0.8336, 0.9999, 0.5554], ["Si", 0.6666, 0.1675, 0.5561], ["Si", 0.8338, 0.5005, 0.5555], ["Si", 0.0004, 0.8345, 0.5555], ["Si", 0.9999, 0.3338, 0.556], ["C", 0.1667, 0.5, 0.5416], ["C", 0.3333, 0.8333, 0.5416], ["C", 0.1667, 1.0, 0.5416], ["C", 0.3333, 0.3333, 0.5416], ["C", 0.5, 0.6667, 0.5416], ["C", 0.5, 0.1667, 0.5416], ["C", 0.6667, 0.5, 0.5416], ["C", 0.8333, 0.8333, 0.5416], ["C", 0.6667, 1.0, 0.5416], ["C", 0.8333, 0.3333, 0.5416], ["C", 0.0, 0.6667, 0.5416], ["C", 0.0, 0.1667, 0.5416], ["Si", 0.1667, 0.5, 0.4993], ["Si", 0.3333, 0.8333, 0.4993], ["Si", 0.1667, 1.0, 0.4993], ["Si", 0.3333, 0.3333, 0.4993], ["Si", 0.5, 0.6667, 0.4993], ["Si", 0.5, 0.1667, 0.4993], ["Si", 0.6667, 0.5, 0.4993], ["Si", 0.8333, 0.8333, 0.4993], ["Si", 0.6667, 1.0, 0.4993], ["Si", 0.8333, 0.3333, 0.4993], ["Si", 0.0, 0.6667, 0.4993], ["Si", 0.0, 0.1667, 0.4993], ["C", 0.1667, 0.6667, 0.4852], ["C", 0.3333, 0.0, 0.4852], ["C", 0.1667, 0.1667, 0.4852], ["C", 0.3333, 0.5, 0.4852], ["C", 0.5, 0.8333, 0.4852], ["C", 0.5, 0.3333, 0.4852], ["C", 0.6667, 0.6667, 0.4852], ["C", 0.8333, 0.0, 0.4852], ["C", 0.6667, 0.1667, 0.4852], ["C", 0.8333, 0.5, 0.4852], ["C", 0.0, 0.8333, 0.4852], ["C", 0.0, 0.3333, 0.4852], ["Si", 0.1667, 0.6667, 0.4431], ["Si", 0.3333, 0.0, 0.4431], ["Si", 0.1667, 0.1667, 0.4431], ["Si", 0.3333, 0.5, 0.4431], ["Si", 0.5, 0.8333, 0.4431], ["Si", 0.5, 0.3333, 0.4431], ["Si", 0.6667, 0.6667, 0.4431], ["Si", 0.8333, 0.0, 0.4431], ["Si", 0.6667, 0.1667, 0.4431], ["Si", 0.8333, 0.5, 0.4431], ["Si", 0.0, 0.8333, 0.4431], ["Si", 0.0, 0.3333, 0.4431], ["C", 1.0, 0.5, 0.4292], ["C", 0.1667, 0.8333, 0.4292], ["C", 0.0, 0.0, 0.4292], ["C", 0.1667, 0.3333, 0.4292], ["C", 0.3333, 0.6667, 0.4292], ["C", 0.3333, 0.1667, 0.4292], ["C", 0.5, 0.5, 0.4292], ["C", 0.6667, 0.8333, 0.4292], ["C", 0.5, 1.0, 0.4292], ["C", 0.6667, 0.3333, 0.4292], ["C", 0.8333, 0.6667, 0.4292], ["C", 0.8333, 0.1667, 0.4292], ["Si", 1.0, 0.5, 0.3869], ["Si", 0.1667, 0.8333, 0.3869], ["Si", 0.0, 0.0, 0.3869], ["Si", 0.1667, 0.3333, 0.3869], ["Si", 0.3333, 0.6667, 0.3869], ["Si", 0.3333, 0.1667, 0.3869], ["Si", 0.5, 0.5, 0.3869], ["Si", 0.6667, 0.8333, 0.3869], ["Si", 0.5, 1.0, 0.3869], ["Si", 0.6667, 0.3333, 0.3869], ["Si", 0.8333, 0.6667, 0.3869], ["Si", 0.8333, 0.1667, 0.3869], ["C", 0.1667, 0.6667, 0.3728], ["C", 0.3333, 0.0, 0.3728], ["C", 0.1667, 0.1667, 0.3728], ["C", 0.3333, 0.5, 0.3728], ["C", 0.5, 0.8333, 0.3728], ["C", 0.5, 0.3333, 0.3728], ["C", 0.6667, 0.6667, 0.3728], ["C", 0.8333, 0.0, 0.3728], ["C", 0.6667, 0.1667, 0.3728], ["C", 0.8333, 0.5, 0.3728], ["C", 0.0, 0.8333, 0.3728], ["C", 0.0, 0.3333, 0.3728], ["H", 0.1667, 0.6667, 0.3489], ["H", 0.3333, 0.0, 0.3489], ["H", 0.1667, 0.1667, 0.3489], ["H", 0.3333, 0.5, 0.3489], ["H", 0.5, 0.8333, 0.3489], ["H", 0.5, 0.3333, 0.3489], ["H", 0.6667, 0.6667, 0.3489], ["H", 0.8333, 0.0, 0.3489], ["H", 0.6667, 0.1667, 0.3489], ["H", 0.8333, 0.5, 0.3489], ["H", 0.0, 0.8333, 0.3489], ["H", 0.0, 0.3333, 0.3489], ["Si", 0.993, 0.4936, 0.0003], ["Si", 0.1651, 0.8292, 0.9991], ["Si", 0.9949, 0.9966, 0.9992], ["Si", 0.1631, 0.3307, 0.9998], ["Si", 0.3327, 0.6636, 0.0005], ["Si", 0.3292, 0.1616, 0.9983], ["Si", 0.5, 0.4954, 0.9989], ["Si", 0.6634, 0.8303, 0.0007], ["Si", 0.4957, 0.9978, 0.9998], ["Si", 0.6626, 0.3262, 0.9999], ["Si", 0.83, 0.6621, 0.0009], ["Si", 0.83, 0.1617, 0.0008], ["C", 0.1642, 0.6631, 0.0134], ["C", 0.3295, 0.9968, 0.0135], ["C", 0.1636, 0.1624, 0.0129], ["C", 0.3334, 0.4971, 0.0135], ["C", 0.4979, 0.8322, 0.0138], ["C", 0.4956, 0.3279, 0.0131], ["C", 0.6639, 0.6638, 0.0139], ["C", 0.8306, 0.9957, 0.0144], ["C", 0.6636, 0.1616, 0.014], ["C", 0.8282, 0.4954, 0.0145], ["C", 0.9988, 0.831, 0.013], ["C", 0.9962, 0.3291, 0.0142], ["Si", 0.1662, 0.6662, 0.0559], ["Si", 0.3324, 0.9996, 0.0559], ["Si", 0.1662, 0.1656, 0.0556], ["Si", 0.3336, 0.4994, 0.0558], ["Si", 0.4998, 0.8335, 0.0561], ["Si", 0.4987, 0.3322, 0.0557], ["Si", 0.6658, 0.6659, 0.0561], ["Si", 0.8331, 0.9992, 0.0563], ["Si", 0.6661, 0.1657, 0.0561], ["Si", 0.8322, 0.499, 0.0562], ["Si", 0.0002, 0.8332, 0.0558], ["Si", 0.9992, 0.3325, 0.0561], ["C", 0.1667, 0.5, 0.0701], ["C", 0.3333, 0.8333, 0.0701], ["C", 0.1667, 1.0, 0.0701], ["C", 0.3333, 0.3333, 0.0701], ["C", 0.5, 0.6667, 0.0701], ["C", 0.5, 0.1667, 0.0701], ["C", 0.6667, 0.5, 0.0701], ["C", 0.8333, 0.8333, 0.0701], ["C", 0.6667, 1.0, 0.0701], ["C", 0.8333, 0.3333, 0.0701], ["C", 0.0, 0.6667, 0.0701], ["C", 0.0, 0.1667, 0.0701], ["Si", 0.1667, 0.5, 0.1124], ["Si", 0.3333, 0.8333, 0.1124], ["Si", 0.1667, 1.0, 0.1124], ["Si", 0.3333, 0.3333, 0.1124], ["Si", 0.5, 0.6667, 0.1124], ["Si", 0.5, 0.1667, 0.1124], ["Si", 0.6667, 0.5, 0.1124], ["Si", 0.8333, 0.8333, 0.1124], ["Si", 0.6667, 1.0, 0.1124], ["Si", 0.8333, 0.3333, 0.1124], ["Si", 0.0, 0.6667, 0.1124], ["Si", 0.0, 0.1667, 0.1124], ["C", 0.1667, 0.6667, 0.1265], ["C", 0.3333, 0.0, 0.1265], ["C", 0.1667, 0.1667, 0.1265], ["C", 0.3333, 0.5, 0.1265], ["C", 0.5, 0.8333, 0.1265], ["C", 0.5, 0.3333, 0.1265], ["C", 0.6667, 0.6667, 0.1265], ["C", 0.8333, 0.0, 0.1265], ["C", 0.6667, 0.1667, 0.1265], ["C", 0.8333, 0.5, 0.1265], ["C", 0.0, 0.8333, 0.1265], ["C", 0.0, 0.3333, 0.1265], ["Si", 0.1667, 0.6667, 0.1686], ["Si", 0.3333, 0.0, 0.1686], ["Si", 0.1667, 0.1667, 0.1686], ["Si", 0.3333, 0.5, 0.1686], ["Si", 0.5, 0.8333, 0.1686], ["Si", 0.5, 0.3333, 0.1686], ["Si", 0.6667, 0.6667, 0.1686], ["Si", 0.8333, 0.0, 0.1686], ["Si", 0.6667, 0.1667, 0.1686], ["Si", 0.8333, 0.5, 0.1686], ["Si", 0.0, 0.8333, 0.1686], ["Si", 0.0, 0.3333, 0.1686], ["C", 1.0, 0.5, 0.1825], ["C", 0.1667, 0.8333, 0.1825], ["C", 0.0, 0.0, 0.1825], ["C", 0.1667, 0.3333, 0.1825], ["C", 0.3333, 0.6667, 0.1825], ["C", 0.3333, 0.1667, 0.1825], ["C", 0.5, 0.5, 0.1825], ["C", 0.6667, 0.8333, 0.1825], ["C", 0.5, 1.0, 0.1825], ["C", 0.6667, 0.3333, 0.1825], ["C", 0.8333, 0.6667, 0.1825], ["C", 0.8333, 0.1667, 0.1825], ["Si", 1.0, 0.5, 0.2248], ["Si", 0.1667, 0.8333, 0.2248], ["Si", 0.0, 0.0, 0.2248], ["Si", 0.1667, 0.3333, 0.2248], ["Si", 0.3333, 0.6667, 0.2248], ["Si", 0.3333, 0.1667, 0.2248], ["Si", 0.5, 0.5, 0.2248], ["Si", 0.6667, 0.8333, 0.2248], ["Si", 0.5, 1.0, 0.2248], ["Si", 0.6667, 0.3333, 0.2248], ["Si", 0.8333, 0.6667, 0.2248], ["Si", 0.8333, 0.1667, 0.2248], ["C", 0.1667, 0.6667, 0.2389], ["C", 0.3333, 0.0, 0.2389], ["C", 0.1667, 0.1667, 0.2389], ["C", 0.3333, 0.5, 0.2389], ["C", 0.5, 0.8333, 0.2389], ["C", 0.5, 0.3333, 0.2389], ["C", 0.6667, 0.6667, 0.2389], ["C", 0.8333, 0.0, 0.2389], ["C", 0.6667, 0.1667, 0.2389], ["C", 0.8333, 0.5, 0.2389], ["C", 0.0, 0.8333, 0.2389], ["C", 0.0, 0.3333, 0.2389], ["H", 0.1667, 0.6667, 0.2628], ["H", 0.3333, 0.0, 0.2628], ["H", 0.1667, 0.1667, 0.2628], ["H", 0.3333, 0.5, 0.2628], ["H", 0.5, 0.8333, 0.2628], ["H", 0.5, 0.3333, 0.2628], ["H", 0.6667, 0.6667, 0.2628], ["H", 0.8333, 0.0, 0.2628], ["H", 0.6667, 0.1667, 0.2628], ["H", 0.8333, 0.5, 0.2628], ["H", 0.0, 0.8333, 0.2628], ["H", 0.0, 0.3333, 0.2628], ["O", 0.9791, 0.9897, 0.9618], ["O", 0.3174, 0.8327, 0.9114], ["Y", 0.9508, 0.1336, 0.8629], ["O", 0.7534, 0.1258, 0.7036], ["O", 0.9945, 0.51, 0.6498], ["O", 0.4918, 0.5192, 0.8384], ["Y", 0.2052, 0.978, 0.7461], ["O", 0.4864, 0.7067, 0.8833], ["Y", 0.1525, 0.6055, 0.9345], ["O", 0.0656, 0.2247, 0.7049], ["O", 0.343, 0.6614, 0.6493], ["O", 0.9469, 0.6043, 0.909], ["O", 0.1935, 0.2389, 0.875], ["Y", 0.2166, 0.7273, 0.6794], ["O", 0.4895, 0.6197, 0.7469], ["O", 0.8928, 0.1204, 0.8046], ["O", 0.1588, 0.8461, 0.6486], ["O", 0.1784, 0.0013, 0.9124], ["O", 0.1558, 0.5275, 0.7056], ["O", 0.3208, 0.1465, 0.9607], ["O", 0.3406, 0.6681, 0.9638], ["O", 0.3506, 0.1807, 0.7722], ["O", 0.6565, 0.3155, 0.964], ["Y", 0.0228, 0.5831, 0.7406], ["Ta", 0.4348, 0.1174, 0.8024], ["O", 0.2392, 0.8077, 0.7267], ["O", 0.9844, 0.6813, 0.6955], ["O", 0.4637, 0.1167, 0.8999], ["O", 0.6648, 0.0027, 0.9107], ["O", 0.9199, 0.7138, 0.758], ["Y", 0.6841, 0.7104, 0.8678], ["O", 0.6889, 0.5872, 0.7009], ["O", 0.9917, 0.3554, 0.8535], ["Y", 0.7089, 0.4793, 0.9344], ["O", 0.0121, 0.9794, 0.8402], ["O", 0.4789, 0.0, 0.9629], ["O", 0.4237, 0.9728, 0.775], ["O", 0.0253, 0.0363, 0.6474], ["Ta", 0.2142, 0.2149, 0.6777], ["Y", 0.7394, 0.7408, 0.7425], ["O", 0.8398, 0.6743, 0.6471], ["O", 0.9608, 0.1202, 0.9114], ["O", 0.6763, 0.835, 0.6488], ["Y", 0.4173, 0.5719, 0.7971], ["Y", 0.8919, 0.1124, 0.7405], ["Y", 0.946, 0.7504, 0.8083], ["Y", 0.2584, 0.7689, 0.8106], ["O", 0.5803, 0.4947, 0.896], ["Y", 0.9666, 0.5554, 0.8617], ["O", 0.7846, 0.5788, 0.847], ["O", 0.2511, 0.5734, 0.8295], ["O", 0.2507, 0.6238, 0.769], ["Ta", 0.6636, 0.9779, 0.6757], ["O", 0.1612, 0.3301, 0.9641], ["O", 0.8294, 0.661, 0.9642], ["O", 0.8038, 0.8997, 0.7053], ["O", 0.3293, 0.1901, 0.648], ["Y", 0.1391, 0.1296, 0.7999], ["O", 0.4011, 0.9777, 0.8379], ["O", 0.171, 0.9236, 0.7966], ["O", 0.511, 0.5035, 0.6463], ["O", 0.6611, 0.8327, 0.9633], ["O", 0.1134, 0.7718, 0.8501], ["Y", 0.44, 0.8136, 0.7467], ["O", 0.6147, 0.2649, 0.8139], ["Y", 0.5593, 0.373, 0.8522], ["O", 0.0357, 0.0379, 0.758], ["O", 0.9926, 0.3504, 0.7541], ["Y", 0.502, 0.9192, 0.8765], ["Ta", 0.797, 0.9973, 0.9357], ["O", 0.7119, 0.941, 0.8494], ["Y", 0.2121, 0.0053, 0.8627], ["O", 0.1729, 0.0445, 0.6997], ["Ta", 0.714, 0.9259, 0.8052], ["Y", 0.4864, 0.6443, 0.9322], ["Y", 0.9635, 0.3294, 0.6803], ["Y", 0.9642, 0.8664, 0.6786], ["O", 0.3474, 0.3777, 0.6997], ["O", 0.5168, 0.4997, 0.9618], ["O", 0.5275, 0.9985, 0.6503], ["Y", 0.041, 0.3974, 0.8029], ["O", 0.8207, 0.1386, 0.9642], ["O", 0.5039, 0.8283, 0.6981], ["O", 0.0095, 0.5833, 0.8035], ["O", 0.7867, 0.8173, 0.9119], ["O", 0.8218, 0.145, 0.6483], ["Ta", 0.3552, 0.0068, 0.9327], ["Y", 0.1864, 0.2253, 0.9273], ["O", 0.6912, 0.3676, 0.6496], ["O", 0.8396, 0.4153, 0.7065], ["Y", 0.491, 0.6085, 0.6818], ["O", 0.9851, 0.492, 0.9645], ["O", 0.1681, 0.8298, 0.9613], ["Y", 0.2953, 0.4757, 0.8674], ["O", 0.5059, 0.8117, 0.8053], ["O", 0.3434, 0.1889, 0.8316], ["O", 0.2567, 0.4893, 0.9139], ["Ta", 0.7972, 0.5209, 0.6792], ["O", 0.1573, 0.3267, 0.649], ["Y", 0.2235, 0.4193, 0.7377], ["O", 0.2223, 0.359, 0.7881], ["O", 0.6943, 0.9303, 0.7614], ["O", 0.742, 0.7678, 0.8018], ["Y", 0.9815, 0.8168, 0.9319]]}, "definitions": "The barrier for holes is the channel's valence edge less the insulator's, and that for electrons is the insulator's conduction edge less the channel's. By our own rule, the glass's valence edge passes over one filled level for every 20 anions, which in oxides usually puts it 0.2 to 0.7 eV under the highest, and with nitrogen can put it further. Its conduction edge passes over up to as many empty levels that are spread over fewer than ten atoms.", "run_times": ["r²SCAN and HSE06 on the channel's crystal (8 atoms): 8 s on 16 vCPUs (Intel Xeon).", "melt, quench and vibrations of the glass with PET-MAD, 6 runs (97 atoms): 1,615 to 3,636 s each on 4 vCPUs (AMD EPYC).", "r²SCAN relaxation of the glass in the DFT code, 6 runs (97 atoms): 122 to 611 s each on 16 vCPUs (AMD EPYC, Intel Xeon).", "levels of the glass in the DFT code, once with HSE06 and twice with dielectric-dependent PBE0, 6 runs (97 atoms): 213 to 469 s each on 16 vCPUs (AMD EPYC, Intel Xeon).", "melt and quench of the insulator on the channel with PET-MAD, 10 runs (272 atoms): 866 to 3,555 s each on 16 vCPUs (AMD EPYC).", "r²SCAN relaxation of the stack in the DFT code, 10 runs (368 atoms): 270 to 540 s each on 16 vCPUs (Intel Xeon)."]}